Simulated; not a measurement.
{"formula": "LaCu4AsP2", "space_group": "P4/nmm", "property": "orbital make-up of the electronic states", "method": {"name": "r²SCAN, with Löwdin's projections of the states", "program": "our DFT code", "known_error": "In our tests on 61 crystals, our DFT code and VASP agreed within 0.05 eV on a centre and 1 point on a share nine times in ten, but another choice of orbitals often changes a share by 10 to 60% of itself, and typically moves a centre by 0.1 eV, or by 0.3 for an early metal's d and 0.7 for a metal's p."}, "notes": ["Our DFT code projects the states on free atoms' orbitals, made orthogonal by Löwdin's method, and our own script averages over energy, so counts and shares are approximate.", "A shell's centre is the mean energy of the middle 80% of its filled states, over all its element's atoms, and its marks are the means around their 10% and 90% points. Its count includes its share of the bonds, so a formally empty shell has one too.", "Energies are from the Fermi level, and states are counted down to −12 eV, or −17 for La 5d, As 4s, As 4p and P 3p. A shell may have gaps between its marks, so its centre is a mean and needn't be a level. Weight in a distant band can pull a mark far out, and the centre too.", "Densities of states are of both spins, and are converged to about 5%, except beside narrow peaks and in dips. Those at the Fermi level are averaged over about 0.1 eV, so beside a steep edge they take in its tail.", "The rest of the states lies in shells that aren't named, such as most elements' outer s, or in no orbital, as between the atoms. Most metals' empty p shells aren't projected on, so their neighbours' counts and shares take in part of that weight.", "The d shell of La is wide enough to take in part of the neighbours' states, so its weight in the filled states and at the Fermi level can be too high.", "The f shell of La is empty in the free atom, so its count is mixed in from other states, and its weight in the filled states and at the Fermi level depends much on the projection."], "values": {"filled_shells": {"La 5d": {"electrons_per_atom": 2.4, "centre_eV": -3.82, "lower_mark_eV": null, "upper_mark_eV": -0.8}, "La 4f": {"electrons_per_atom": 0.3, "centre_eV": -2.17, "lower_mark_eV": -5.7, "upper_mark_eV": -0.3}, "Cu 3d": {"electrons_per_atom": 9.7, "centre_eV": -3.41, "lower_mark_eV": -4.8, "upper_mark_eV": -2.1}, "As 4s": {"electrons_per_atom": 1.6, "centre_eV": -11.94, "lower_mark_eV": -12.7, "upper_mark_eV": -5.7}, "As 4p": {"electrons_per_atom": 4.3, "centre_eV": -4.05, "lower_mark_eV": -6.6, "upper_mark_eV": -0.8}, "P 3p": {"electrons_per_atom": 3.8, "centre_eV": -4.65, "lower_mark_eV": -7.3, "upper_mark_eV": -1.5}}, "states_at_the_fermi_level_per_eV_per_atom": 0.15, "mean_states_per_eV_per_atom_in_ranges_from_the_fermi_level": {"−1.5 to 0 eV": 0.34, "−0.3 to 0 eV": 0.19, "0 to 0.3 eV": 0.12, "0 to 1.5 eV": 0.29}, "shares_at_the_fermi_level_percent": {"Cu 3d": 21, "P 3p": 20, "As 4p": 19, "La 5d": 18, "La 4f": 7, "As 4s": 1, "the rest": 14}, "states_at_the_fermi_level_per_eV_per_atom_of_its_element": {"La 5d": 0.22, "La 4f": 0.081, "Cu 3d": 0.061, "As 4s": 0.008, "As 4p": 0.23, "P 3p": 0.12}}, "structure": {"origin_choice": 2, "cell": {"a": 5.879, "c": 7.377}, "sites": [["La", "2c", 0.25, 0.25, 0.0267], ["Cu", "8j", 0.0263, 0.0263, 0.6822], ["As", "2c", 0.25, 0.25, 0.4643], ["P", "4f", 0.75, 0.25, 0.1549]], "relaxed_in": "r²SCAN", "starting_structure": "a calculated one, made by putting other elements into a structure from the Materials Project or the Crystallography Open Database and relaxing it with the learned potential PET-OMat"}, "ground_state": {"method": "r²SCAN", "program": "our DFT code", "energy_above_hull_meV_per_atom": 39, "magnetic_order": "none"}, "notes_on_the_results": {"notes": ["Part of La 5d lies far down, among the s bands, which pull its lower mark down to −10.2 eV, so that isn't given as a value.", "Within 1.5 eV of the Fermi level the density of states, per eV and atom and averaged over about 0.1 eV, is highest (0.78) at +1.25 eV. Within 1.5 eV of the Fermi level it is lowest (0.083) at +0.60 eV."]}, "run_times": {"this_property": ["Our DFT code, r²SCAN single point with density of states (16 atoms, 180 k-points, 1,089-point k-mesh for the density of states): 23 s on 16 vCPUs (AMD EPYC)."]}}